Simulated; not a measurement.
{"formula": "Ca3RhZn8", "space_group": "R3m", "property": "Bader charges", "method": {"name": "r²SCAN, with Bader's analysis of the density", "program": "our DFT code", "known_error": "In our tests on over 100 crystals, our DFT code's and VASP's mean charges of an element differed by 0.01 e in the median, and by about 0.3 e at most, in perchlorates, where our DFT code's match a calculation with all the electrons."}, "notes": ["Sites are numbered by element in the order of the structure's list, and are given only where an element's atoms differ by 0.05 e or more.", "A Bader charge is not an oxidation state: in a salt it's usually smaller, and in an alloy it also counts how the atoms share the space.", "Our own script averages the atoms' charges, and gives any maximum of the density on a bond between two like atoms of a non-metal or metalloid to those atoms.", "Electrons between the atoms, as in an electride, count as an atom's unless the density has a maximum there."], "values": {"mean_charges_e": {"Ca": 1.29, "Rh": -0.77, "Zn": -0.39}, "charges_of_unlike_sites_e": {"Zn1": -0.1, "Zn2": -0.72, "Zn3": -0.32, "Zn4": -0.44}, "mean_basin_volumes_Å3": {"Ca": 13.5, "Rh": 23.3, "Zn": 18.3}}, "structure": {"cell": {"a": 5.292, "c": 25.952}, "sites": [["Ca", "3a", 0, 0, 0], ["Ca", "3a", 0, 0, 0.1276], ["Ca", "3a", 0, 0, 0.5123], ["Rh", "3a", 0, 0, 0.6312], ["Zn", "3a", 0, 0, 0.3164], ["Zn", "3a", 0, 0, 0.8157], ["Zn", "9b", 0.1681, 0.8319, 0.9036], ["Zn", "9b", 0.1707, 0.8293, 0.3955]], "relaxed_in": "r²SCAN", "starting_structure": "a calculated one from the Alexandria database"}, "ground_state": {"method": "r²SCAN", "program": "our DFT code", "energy_above_hull_meV_per_atom": 101, "magnetic_order": "none"}, "run_times": {"this_property": ["Our DFT code, r²SCAN single point with Bader charges (12 atoms, 500 k-points): 32 s on 4 vCPUs (AMD EPYC)."]}}